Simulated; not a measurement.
{"material": "amorphous Hf₅₁Zr₂₄La₁₈Y₇ oxide", "family": "amorphous high-κ oxides", "design": {"base": "Hf", "second": "Y", "second_percent": 7, "third": "Zr", "third_percent": 24, "fourth": "La", "fourth_percent": 18, "nitrogen": 0}, "nominal_atomic_percent": {"Hf": 17.74, "La": 6.26, "O": 65.22, "Y": 2.43, "Zr": 8.35}, "method": "One cell of this glass, which learned potentials quenched from the melt and DFT then relaxed. One cell's values scatter about the glass's. Springs kept the hot anions from pairing. So fast a quench leaves more disorder than a real glass has, and the composition may really crystallise or unmix. VASP then calculated the cells in r²SCAN+rVV10 at one k-point, without spin. A cell counts as relaxed if no force is over 0.15 eV/Å. A learned potential proposes how the ions follow a strain or a field, and directions in which it slides are pinned. That can leave one cell's modulus a fifth too high. The moduli are Voigt's averages, an upper bound. Neighbours are counted within 1.32 times the cation's usual distance to its three nearest anions, and their means are over the cations. The mean bond length averages each kind of bond's median. The formation energy is from the elements' crystals and molecules, whose runs had their own cutoff and k-meshes, with no correction. The electrons' responses are plain r²SCAN's. The spectrum is of independent electrons on a finer mesh, with the empty bands raised by HSE06's shift. Tauc's line is fitted where α is 30,000 to 200,000 per cm, and no gap is given where it ends well below the cells' lowest transitions. The index is at 633 nm, from ε∞ in a finite field, with that spectrum's dispersion.", "check_against_measurements": {"summary": "Against measurements on dense films and bulk glasses of oxides and oxynitrides, this method's mean error, and its root-mean-square error in a change, were: density 1% low and 5% (45 cases); Young's modulus 18% low and 21% (29 cases); index 1% high and 3% (34 cases); dielectric constant κ 3% low and 37% (76 cases); Tauc gap 13% low and 23% (31 cases, and 1 with no value). Over amorphous materials of all sorts, they were 1% high and 2% for 50 bond lengths, and 1% high and 13% for 53 coordination numbers. No formation energy or thermal conductivity was compared.", "properties": {"density": {"bar": "met", "least_change_taken_as_resolved": "12%"}, "Young's modulus": {"bar": "missed, with an error in a change of 21% (23% among films), against a bar of 11% and 64% for predicting no change", "least_change_taken_as_resolved": "26%"}, "refractive index": {"bar": "missed, with an error in a change of 4.1% among films, against a bar of 3.5% and 19% for predicting no change", "least_change_taken_as_resolved": "7%"}, "dielectric constant κ": {"bar": "missed, with an error in a change of 37% (45% among films), against a bar of 15% and 90% for predicting no change", "least_change_taken_as_resolved": "57%"}, "Tauc gap": {"bar": "missed, with an error in a change of 23%, against a bar of 9% and 39% for predicting no change", "least_change_taken_as_resolved": "26%"}, "mean bond length": {"bar": "missed, with an error in a change of 2.7% among films, against a bar of 2% and 22% for predicting no change", "least_change_taken_as_resolved": "4%"}, "mean coordination number": {"bar": "missed, with an error in a change of 13% (15% among films), against a bar of 10% and 69% for predicting no change", "least_change_taken_as_resolved": "17%"}}}, "atoms_in_the_cell": {"Hf": 18, "La": 6, "O": 64, "Y": 2, "Zr": 8}, "density_g_per_cm3": 7.627, "youngs_modulus_gpa": 137.778, "mean_coordination": 6.559, "mean_bond_length_angstrom": 2.206, "formation_energy_ev_per_atom": -3.737, "static_dielectric_constant": 18.991, "refractive_index": 2.087, "tauc_gap_ev": 5.331, "bulk_modulus_gpa": 119.108, "shear_modulus_gpa": 52.699, "electronic_dielectric_constant": 4.228, "hse06_gap_between_levels_at_gamma_ev": 5.209, "failures": [], "structure_from_the_learned_potential": {"cubic_cell_side_angstrom": 10.962, "positions_angstrom": {"Hf": [[0.996, 5.185, 6.671], [4.094, 6.271, 5.232], [6.281, 0.417, 7.353], [0.145, 10.292, 7.601], [3.242, 2.557, 6.004], [1.839, 9.005, 10.221], [6.913, 10.71, 4.307], [5.005, 8.613, 2.773], [0.825, 2.873, 8.96], [9.336, 1.916, 6.799], [10.138, 0.503, 10.643], [5.276, 2.805, 2.532], [7.291, 1.634, 10.225], [10.311, 7.941, 5.601], [7.282, 6.382, 3.796], [3.462, 0.725, 8.962], [3.131, 9.41, 6.339], [3.795, 5.823, 1.801]], "La": [[9.402, 7.598, 9.183], [8.617, 9.094, 1.792], [10.781, 0.329, 3.708], [0.413, 4.1, 3.428], [8.243, 4.607, 0.814], [1.436, 7.831, 3.008]], "O": [[3.134, 5.656, 10.669], [1.358, 7.291, 9.22], [6.742, 8.612, 8.879], [1.506, 1.95, 2.667], [9.667, 8.927, 7.333], [1.026, 3.67, 10.87], [7.675, 6.178, 7.934], [6.123, 6.046, 5.737], [1.094, 9.046, 6.105], [8.316, 7.324, 5.58], [5.6, 5.471, 0.775], [6.528, 1.521, 3.329], [6.554, 3.414, 9.348], [10.827, 9.711, 9.643], [3.395, 10.411, 10.531], [4.099, 4.365, 6.151], [9.388, 3.526, 2.362], [7.904, 3.512, 6.485], [3.669, 2.462, 10.068], [2.086, 10.076, 8.249], [7.882, 1.211, 8.262], [1.283, 1.2, 10.325], [3.485, 7.83, 1.705], [3.778, 8.124, 9.7], [8.548, 10.81, 3.275], [4.451, 10.37, 7.655], [4.838, 5.274, 8.742], [2.998, 5.61, 3.721], [0.285, 6.222, 4.914], [3.698, 3.772, 1.457], [4.541, 7.712, 7.056], [3.59, 8.3, 4.643], [9.146, 2.316, 10.628], [9.954, 5.807, 10.504], [6.487, 4.321, 3.204], [10.283, 8.725, 3.784], [10.412, 3.692, 7.479], [6.571, 9.698, 6.163], [1.401, 5.649, 1.813], [8.244, 6.661, 2.085], [8.697, 5.087, 4.509], [10.543, 1.209, 8.425], [5.664, 0.433, 9.508], [3.962, 2.395, 4.144], [7.505, 1.084, 5.739], [6.938, 8.62, 3.572], [8.22, 10.77, 10.781], [3.965, 1.234, 1.71], [4.981, 1.98, 7.147], [2.924, 0.338, 5.553], [2.497, 6.493, 6.637], [1.717, 4.741, 8.531], [2.234, 1.98, 7.804], [10.374, 6.401, 7.287], [10.262, 0.25, 6.063], [4.943, 10.409, 3.675], [5.251, 6.649, 3.288], [10.486, 10.71, 1.407], [1.555, 3.617, 5.56], [5.967, 9.099, 1.018], [6.287, 2.715, 0.744], [0.874, 7.985, 0.669], [10.01, 2.48, 4.898], [1.859, 10.134, 3.077]], "Y": [[5.951, 4.095, 7.306], [8.069, 2.967, 4.075]], "Zr": [[1.018, 5.808, 10.834], [4.932, 4.111, 10.456], [5.321, 9.385, 10.137], [2.37, 2.238, 0.817], [3.279, 6.487, 8.617], [6.592, 7.79, 6.991], [3.203, 0.534, 3.432], [8.81, 5.32, 6.504]]}}, "structure_relaxed_by_dft": {"cubic_cell_side_angstrom": 10.918, "positions_angstrom": {"Hf": [[0.996, 5.197, 6.64], [4.082, 6.238, 5.209], [6.257, 0.406, 7.324], [0.134, 10.243, 7.559], [3.192, 2.554, 5.994], [1.847, 8.977, 10.188], [6.883, 10.646, 4.291], [4.98, 8.566, 2.79], [0.766, 2.887, 8.938], [9.28, 1.889, 6.756], [10.115, 0.491, 10.58], [5.258, 2.793, 2.524], [7.276, 1.622, 10.181], [10.236, 7.911, 5.58], [7.259, 6.329, 3.784], [3.449, 0.743, 8.895], [3.108, 9.361, 6.328], [3.765, 5.804, 1.784]], "La": [[9.32, 7.603, 9.17], [8.594, 9.045, 1.782], [10.744, 0.319, 3.692], [0.408, 4.095, 3.406], [8.191, 4.591, 0.777], [1.429, 7.79, 3.018]], "O": [[3.136, 5.63, 10.612], [1.369, 7.275, 9.176], [6.738, 8.564, 8.866], [1.517, 1.94, 2.67], [9.587, 8.891, 7.312], [1.027, 3.661, 10.839], [7.646, 6.13, 7.924], [6.104, 6.002, 5.711], [1.069, 9.006, 6.068], [8.27, 7.277, 5.564], [5.591, 5.452, 0.776], [6.473, 1.505, 3.338], [6.559, 3.407, 9.315], [10.792, 9.666, 9.591], [3.389, 10.396, 10.489], [4.049, 4.363, 6.166], [9.35, 3.504, 2.321], [7.851, 3.466, 6.438], [3.669, 2.448, 10.03], [2.083, 10.042, 8.211], [7.859, 1.2, 8.228], [1.272, 1.202, 10.266], [3.472, 7.817, 1.677], [3.78, 8.108, 9.67], [8.506, 10.8, 3.238], [4.443, 10.312, 7.616], [4.849, 5.267, 8.704], [2.975, 5.575, 3.707], [0.304, 6.227, 4.878], [3.689, 3.756, 1.444], [4.535, 7.689, 7.024], [3.576, 8.255, 4.618], [9.147, 2.314, 10.526], [9.905, 5.777, 10.421], [6.478, 4.314, 3.186], [10.211, 8.686, 3.751], [10.33, 3.702, 7.428], [6.568, 9.641, 6.147], [1.42, 5.634, 1.795], [8.221, 6.631, 2.073], [8.698, 5.048, 4.507], [10.498, 1.197, 8.363], [5.653, 0.436, 9.467], [3.948, 2.414, 4.141], [7.457, 1.077, 5.718], [6.915, 8.567, 3.579], [8.201, 10.701, 10.714], [3.973, 1.228, 1.711], [4.915, 1.955, 7.156], [2.873, 0.354, 5.556], [2.487, 6.506, 6.609], [1.683, 4.737, 8.506], [2.194, 2.003, 7.786], [10.337, 6.4, 7.25], [10.159, 0.2, 6.019], [4.917, 10.362, 3.692], [5.22, 6.604, 3.276], [10.474, 10.646, 1.384], [1.521, 3.614, 5.537], [5.968, 9.067, 1.047], [6.293, 2.7, 0.747], [0.838, 7.946, 0.658], [9.984, 2.443, 4.865], [1.868, 10.083, 3.095]], "Y": [[5.92, 4.057, 7.279], [8.052, 2.933, 4.034]], "Zr": [[1.01, 5.805, 10.765], [4.912, 4.099, 10.406], [5.315, 9.365, 10.124], [2.366, 2.218, 0.806], [3.287, 6.476, 8.584], [6.579, 7.746, 6.972], [3.193, 0.551, 3.439], [8.784, 5.257, 6.517]]}}, "run_times": ["melt and quench on the learned potential PET-MAD-S 1.6 (with VASP's single points, to correct its pressure), 6 runs (98 to 103 atoms): 4,274 to 8,257 s each on 4 vCPUs (AMD EPYC, Intel Xeon).", "r²SCAN+rVV10 relaxation in VASP, 6 runs (98 to 103 atoms): 377 to 4,743 s each on 16 vCPUs (AMD EPYC, Intel Xeon).", "r²SCAN response to a field in VASP, 4 runs (98 to 103 atoms): 2,362 to 3,726 s each on 16 vCPUs (AMD EPYC, Intel Xeon).", "r²SCAN+rVV10 force constants in VASP, 4 runs (98 to 103 atoms): 761 to 1,417 s each on 16 vCPUs (AMD EPYC, Intel Xeon).", "r²SCAN+rVV10 elastic constants in VASP, 6 runs (98 to 103 atoms): 1,256 to 1,651 s each on 16 vCPUs (AMD EPYC, Intel Xeon).", "HSE06 levels in VASP, 4 runs (98 to 103 atoms): 306 to 360 s each on 16 vCPUs (AMD EPYC, Intel Xeon).", "r²SCAN optical spectrum in VASP, 4 runs (98 to 103 atoms): 816 to 1,203 s each on 16 vCPUs (AMD EPYC, Intel Xeon)."]}